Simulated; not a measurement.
{"subject": "Diffusion of Pb along the Σ5 (310)[001] symmetric tilt boundary of Mo (bcc)", "series": ["Solutes and the host's own atoms diffusing along the Σ5 (310)[001] symmetric tilt boundary of Mo (bcc), in which the moving element changes", "Diffusion of Pb along grain boundaries of Mo (bcc), in which the boundary changes", "Diffusion of Pb along the Σ5 (310)[001] symmetric tilt boundary of metals, in which the host changes"], "method": "Plane-wave PAW r²SCAN, at a cutoff of 450 eV, with no spin–orbit coupling, zero-point energy, tunnelling or entropy. The periodic cell has 130 sites and one defect, 9.3 Å from its images. Its size is fixed, as are the atoms at its second boundary, 13.2 Å away. The perfect crystal's cell has 128 sites, and meshes that are about as dense. A learned potential proposed the defect's forms and the hops between them, some of several atoms at once, within about 4.5 Å of the boundary. An optimiser of ours then relaxed on r²SCAN's forces the forms that might be lowest, and the forms and saddles of the lowest routes, aiming at 0.03 eV/Å, on 5 k-points and with a Gaussian smearing of 0.25 eV. Those runs had no spin. It passed by those of the host's hops that the potential, corrected by the case's DFT results, put about 0.3 eV or more under their route's top. Hops in which atoms pass from site to site in a ring round the cell were left out. Each relaxed hop was traced from end to end, in steps that move no atom by more than about 1 Å, so a short one may have no points but its ends and its top. No frequencies were calculated. Each energy is a single point on 26 k-points, with a search for lower electronic states, extrapolated from a smearing of 0.15 eV. There the program solves a few k-points and interpolates to the rest, and the search's trials take a coarser mesh. The other methods are such single points on r²SCAN's deciding structures, on 26 k-points, scaled to their own volume of Mo: PBEsol (300 eV, lengths × 0.9932) and RPBE (300 eV, lengths × 1.008). Lengths, charges and moments are r²SCAN's. A route is a chain of hops that carries Pb on without end, at least partly along the named direction, and its migration barrier is its highest point over that defect's lowest form. A guest and its vacancy or extra atom travel together, within about half the cell's width, so routes on which they part are left out. Each activation energy counts from the lowest state in its own cell, so where the boundary binds the mover it can have a higher one than the crystal and still carry more. An activation energy adds the cost of forming that defect from the lowest state of Pb in the same cell, with the host's atoms taken from or given to the perfect crystal.", "known_errors": "In random cases without a gap, a second search, twice as hard and on another potential, changed the easiest direction's value by 0.03 eV on average (2% of the mean value), and by over 0.1 eV in 4 of 32, and the other direction's by 0.02 eV on average (1% of the mean value), and by over 0.1 eV in 3 of 32. In tests, mostly of metals' grain boundaries, a new search in a cell of about twice the area changed the easiest direction's value by 0.15 eV on average (8% of the mean value), and by over 0.1 eV in 7 of 12, and the other direction's by 0.13 eV on average (6% of the mean value), and by over 0.1 eV in 3 of 11. One ordered boundary or interface at 0 K isn't a real one, which is more disordered and has many routes.", "lab_check": "This sort missed its lab check, of activation energies in metals. Differences between guests in one metal were off by 0.41 eV, or 148% of their measured size. Differences between metals' self-diffusion were off by 0.50 eV, or 54% of their measured size. Most guests' measurements are of the triple product, which includes segregation, and were compared with the route's top over the guest in the perfect crystal. The median of three of our higher-energy boundaries stood for a polycrystal. Each was taken in its easiest direction, though a real polycrystal needs the harder ones too.", "clean_boundary": {"method": "r²SCAN", "crystal": "bcc", "sigma": 5, "disorientation_deg": 36.87, "energy_J_m2": 1.835, "excess_volume_A": 0.24, "work_of_separation_J_m2": 4.91, "roomiest_hole_radius_A": 2.19, "roomiest_hole_radius_in_the_bulk_A": 1.76, "repeat_in_coincidence_cells": 1, "found_by": "A search of 1,734 trials on interatomic potentials, ranked by the learned PET-MAD, varied the grains' slide, the boundary's number of atoms and its repeat, at the crystal's composition. r²SCAN relaxed the lowest candidates, and this is the lowest of those that ended soundly, or the simplest that ties with it."}, "doubts": ["Some of these results are doubtful; see the notes after them."], "in_the_perfect_crystal": [{"defect": "Pb on a site", "searched": {"PET-MAD": {"starts": 5, "forms": 1}, "r²SCAN": {"forms": 1}}, "forms": [{"form": "A", "Pb": {"neighbours_A": {"Mo": [2.82, 2.82, 2.82, 2.82, 2.82, 2.82, 2.82, 2.83, 3.15, 3.15, 3.15, 3.15, 3.15, 3.15]}, "next_atom_beyond_those_A": 4.47, "Voronoi_volume_A3": 16.9, "from_the_nearest_Mo_site_A": 0.0, "Bader_charge_e": -0.39}, "over_the_lowest_form_eV": {"r²SCAN": 0.0}}], "lowest_form_over_the_lowest_state_of_Pb_here_eV": {"r²SCAN": 0.0, "PBEsol": 0.0, "RPBE": 0.0}}, {"defect": "Pb in place of Mo, with one Mo vacancy", "searched": {"PET-MAD": {"starts": 25, "forms": 6, "paths": 14}, "r²SCAN": {"forms": 2, "paths": 2}}, "forms": [{"form": "A", "Pb": {"neighbours_A": {"Mo": [2.76, 2.76, 2.76, 2.92, 2.92, 2.93, 2.97, 2.97, 2.97, 3.12, 3.37, 3.37, 3.37]}, "next_atom_beyond_those_A": 4.13, "Voronoi_volume_A3": 19.2, "from_the_nearest_Mo_site_A": 0.39, "Bader_charge_e": -0.32}, "emptiest_Mo_site_before_it_was_emptied": {"neighbours_A": {"Mo": [2.73, 2.73, 2.73, 2.73, 2.73, 2.73, 2.73, 2.73, 3.15, 3.15, 3.15, 3.15, 3.15, 3.15]}, "next_atom_beyond_those_A": 4.46, "Voronoi_volume_A3": 15.6}, "nearest_atom_to_that_site_now_A": 2.34, "Pb_to_that_A": 2.34, "over_the_lowest_form_eV": {"r²SCAN": 0.0}}, {"form": "B", "Pb": {"neighbours_A": {"Mo": [2.82, 2.82, 2.82, 2.82, 2.82, 2.83, 2.84, 2.84, 3.13, 3.13, 3.14, 3.14, 3.17, 3.17]}, "next_atom_beyond_those_A": 4.46, "Voronoi_volume_A3": 16.9, "from_the_nearest_Mo_site_A": 0.03, "Bader_charge_e": -0.38}, "emptiest_Mo_site_before_it_was_emptied": {"neighbours_A": {"Mo": [2.73, 2.73, 2.73, 2.73, 2.73, 2.73, 2.73, 2.73, 3.15, 3.15, 3.15, 3.15, 3.15, 3.15]}, "next_atom_beyond_those_A": 4.46, "Voronoi_volume_A3": 15.6}, "nearest_atom_to_that_site_now_A": 2.67, "Pb_to_that_A": 4.43, "over_the_lowest_form_eV": {"r²SCAN": 0.93}}], "lowest_form_over_the_lowest_state_of_Pb_here_eV": {"r²SCAN": 2.08, "PBEsol": 2.03, "RPBE": 1.82}, "main_hops": [{"hop": 1, "between_forms": ["A", "A"], "atoms_that_move_A": [["Pb", 1.96]], "Pb_at_the_top": {"neighbours_A": {"Mo": [2.74, 2.74, 2.74, 2.74, 2.75, 2.75]}, "next_atom_beyond_those_A": 3.42, "Voronoi_volume_A3": 20.6, "Bader_charge_e": -0.2}, "top_over_its_two_ends_eV": {"r²SCAN": [0.34, 0.34]}, "top_over_the_lowest_form_eV": {"r²SCAN": 0.34}}, {"hop": 2, "between_forms": ["A", "B"], "atoms_that_move_A": [["Mo", 2.67]], "Mo_at_the_top": {"neighbours_A": {"Mo": [2.61, 2.68, 2.69, 2.7, 2.71, 2.82, 3.15, 3.15], "Pb": [3.05]}, "next_atom_beyond_those_A": 3.6, "Voronoi_volume_A3": 19.2, "Bader_charge_e": 0.11}, "top_over_its_two_ends_eV": {"r²SCAN": [1.87, 0.95]}, "top_over_the_lowest_form_eV": {"r²SCAN": 1.87}}], "lowest_route_in_any_direction": {"hops_in_a_repeat": 7, "repeat_A": 2.74, "highest_hop": 2, "migration_barrier_eV": {"r²SCAN": 1.87, "PBEsol": 1.77, "RPBE": 1.71}}}, {"defect": "Pb as an interstitial, or on a site beside an interstitial Mo atom", "not_calculated": "The learned potential put this defect's forms, and any routes that it found, over 1 eV above another's."}], "at_the_boundary": [{"defect": "Pb on a site", "searched": {"PET-MAD": {"starts": 21, "forms": 5}, "r²SCAN": {"forms": 1}}, "forms": [{"form": "A", "Pb": {"height_A": 0.0, "neighbours_A": {"Mo": [2.73, 2.73, 2.84, 2.84, 3.02, 3.02, 3.09, 3.09, 3.19, 3.19, 3.22, 3.22, 3.39, 3.39]}, "next_atom_beyond_those_A": 4.08, "Voronoi_volume_A3": 18.9, "from_the_nearest_Mo_site_A": 0.16, "Bader_charge_e": -0.35}, "over_the_lowest_form_eV": {"r²SCAN": 0.0}}], "lowest_form_over_the_lowest_state_of_Pb_here_eV": {"r²SCAN": 0.0, "PBEsol": 0.0, "RPBE": 0.0}}, {"defect": "Pb in place of Mo, with one Mo vacancy", "searched": {"PET-MAD": {"starts": 167, "forms": 148, "paths": 533}, "r²SCAN": {"forms": 17, "paths": 11, "further_tops_looked_at": 6}}, "forms": [{"form": "A", "Pb": {"height_A": 0.02, "neighbours_A": {"Mo": [2.87, 2.87, 2.91, 3.08, 3.09, 3.1, 3.1, 3.26, 3.28, 3.56, 3.59]}, "next_atom_beyond_those_A": 3.7, "Voronoi_volume_A3": 22.6, "from_the_nearest_Mo_site_A": 1.26, "Bader_charge_e": -0.12}, "emptiest_Mo_site_before_it_was_emptied": {"height_A": 1.19, "neighbours_A": {"Mo": [2.53, 2.63, 2.63, 2.64, 2.73, 2.77, 3.09, 3.09, 3.12, 3.15, 3.15, 3.2, 3.32]}, "next_atom_beyond_those_A": 3.95, "Voronoi_volume_A3": 16.4}, "nearest_atom_to_that_site_now_A": 1.3, "Pb_to_that_A": 1.3, "over_the_lowest_form_eV": {"r²SCAN": 0.0}}, {"form": "B", "Pb": {"height_A": 0.89, "neighbours_A": {"Mo": [2.64, 2.73, 2.87, 2.97, 2.98, 3.0, 3.01, 3.06, 3.34]}, "next_atom_beyond_those_A": 3.51, "Voronoi_volume_A3": 21.4, "from_the_nearest_Mo_site_A": 0.67, "Bader_charge_e": -0.29}, "emptiest_Mo_site_before_it_was_emptied": {"height_A": 0.0, "neighbours_A": {"Mo": [2.63, 2.63, 2.63, 2.63, 2.99, 2.99, 3.09, 3.09, 3.15, 3.15, 3.2, 3.2, 3.29, 3.29]}, "next_atom_beyond_those_A": 4.19, "Voronoi_volume_A3": 17.3}, "nearest_atom_to_that_site_now_A": 1.96, "Pb_to_that_A": 1.96, "over_the_lowest_form_eV": {"r²SCAN": 1.05}}, {"form": "C", "Pb": {"height_A": 1.14, "neighbours_A": {"Mo": [2.64, 2.75, 2.75, 2.85, 2.89, 2.9, 3.12, 3.14, 3.15, 3.2, 3.25, 3.26]}, "next_atom_beyond_those_A": 3.88, "Voronoi_volume_A3": 18.7, "from_the_nearest_Mo_site_A": 0.06, "Bader_charge_e": -0.46}, "emptiest_Mo_site_before_it_was_emptied": {"height_A": 1.19, "neighbours_A": {"Mo": [2.53, 2.63, 2.63, 2.64, 2.73, 2.77, 3.09, 3.09, 3.12, 3.15, 3.15, 3.2, 3.32]}, "next_atom_beyond_those_A": 3.95, "Voronoi_volume_A3": 16.4}, "nearest_atom_to_that_site_now_A": 2.33, "Pb_to_that_A": 3.12, "over_the_lowest_form_eV": {"r²SCAN": 1.42}}, {"form": "D", "Pb": {"height_A": 1.17, "neighbours_A": {"Mo": [2.63, 2.79, 2.81, 2.81, 2.82, 2.85, 3.09, 3.11, 3.11, 3.21, 3.27, 3.5]}, "next_atom_beyond_those_A": 3.99, "Voronoi_volume_A3": 18.9, "from_the_nearest_Mo_site_A": 0.17, "Bader_charge_e": -0.44}, "emptiest_Mo_site_before_it_was_emptied": {"height_A": 1.19, "neighbours_A": {"Mo": [2.53, 2.63, 2.63, 2.64, 2.73, 2.77, 3.09, 3.09, 3.12, 3.15, 3.15, 3.2, 3.32]}, "next_atom_beyond_those_A": 3.95, "Voronoi_volume_A3": 16.4}, "nearest_atom_to_that_site_now_A": 2.26, "Pb_to_that_A": 2.99, "over_the_lowest_form_eV": {"r²SCAN": 1.45}}, {"form": "E", "Pb": {"height_A": 0.02, "neighbours_A": {"Mo": [2.71, 2.73, 2.82, 2.82, 3.0, 3.07, 3.1, 3.12, 3.15, 3.24, 3.32, 3.33, 3.4]}, "next_atom_beyond_those_A": 4.03, "Voronoi_volume_A3": 19.8, "from_the_nearest_Mo_site_A": 0.16, "Bader_charge_e": -0.37}, "emptiest_Mo_site_before_it_was_emptied": {"height_A": 0.0, "neighbours_A": {"Mo": [2.63, 2.63, 2.63, 2.63, 2.99, 2.99, 3.09, 3.09, 3.15, 3.15, 3.2, 3.2, 3.29, 3.29]}, "next_atom_beyond_those_A": 4.19, "Voronoi_volume_A3": 17.3}, "nearest_atom_to_that_site_now_A": 2.44, "Pb_to_that_A": 3.07, "over_the_lowest_form_eV": {"r²SCAN": 1.51}}, {"form": "F", "Pb": {"height_A": 1.09, "neighbours_A": {"Mo": [2.63, 2.77, 2.77, 2.85, 2.87, 2.89, 3.11, 3.13, 3.15, 3.17, 3.17, 3.19]}, "next_atom_beyond_those_A": 3.84, "Voronoi_volume_A3": 18.7, "from_the_nearest_Mo_site_A": 0.11, "Bader_charge_e": -0.46}, "emptiest_Mo_site_before_it_was_emptied": {"height_A": 1.19, "neighbours_A": {"Mo": [2.53, 2.63, 2.63, 2.64, 2.73, 2.77, 3.09, 3.09, 3.12, 3.15, 3.15, 3.2, 3.32]}, "next_atom_beyond_those_A": 3.95, "Voronoi_volume_A3": 16.4}, "nearest_atom_to_that_site_now_A": 2.33, "Pb_to_that_A": 3.24, "over_the_lowest_form_eV": {"r²SCAN": 1.54}}], "lowest_form_over_the_lowest_state_of_Pb_here_eV": {"r²SCAN": 0.78, "PBEsol": 0.69, "RPBE": 0.57}, "main_hops": [{"hop": 1, "between_forms": ["one that isn't listed", "one that isn't listed"], "atoms_that_move_A": [["Mo", 2.74]], "Mo_at_the_top": {"height_A": 1.66, "neighbours_A": {"Mo": [2.58, 2.62, 2.65, 2.7, 2.84, 2.85, 3.18, 3.27], "Pb": [3.16]}, "next_atom_beyond_those_A": 3.69, "Voronoi_volume_A3": 19.1, "Bader_charge_e": 0.02}, "top_over_the_lowest_form_eV": {"r²SCAN": 2.42}}, {"hop": 2, "between_forms": ["E", "one that isn't listed"], "atoms_that_move_A": [["Mo", 2.4]], "Mo_at_the_top": {"height_A": 0.6, "neighbours_A": {"Mo": [2.56, 2.57, 2.69, 2.69, 2.87], "Pb": [2.99]}, "next_atom_beyond_those_A": 3.26, "Voronoi_volume_A3": 20.6, "Bader_charge_e": 0.13}, "top_over_the_lowest_form_eV": {"r²SCAN": 2.43}}, {"hop": 3, "between_forms": ["E", "E"], "atoms_that_move_A": [["Pb", 2.98]], "Pb_at_the_top": {"height_A": 0.0, "neighbours_A": {"Mo": [2.59, 2.59, 2.8, 2.8, 3.06, 3.06]}, "next_atom_beyond_those_A": 3.45, "Voronoi_volume_A3": 21.8, "Bader_charge_e": -0.2}, "top_over_its_two_ends_eV": {"r²SCAN": [0.99, 0.99]}, "top_over_the_lowest_form_eV": {"r²SCAN": 2.5}}, {"hop": 4, "between_forms": ["D", "C"], "atoms_that_move_A": [["Pb", 2.95]], "Pb_at_the_top": {"height_A": 0.89, "neighbours_A": {"Mo": [2.59, 2.61, 2.67, 2.79, 3.06, 3.2]}, "next_atom_beyond_those_A": 3.48, "Voronoi_volume_A3": 21.6, "Bader_charge_e": -0.23}, "top_over_its_two_ends_eV": {"r²SCAN": [1.1, 1.12]}, "top_over_the_lowest_form_eV": {"r²SCAN": 2.55}}, {"hop": 5, "between_forms": ["F", "B"], "atoms_that_move_A": [["Mo", 2.85]], "Mo_at_the_top": {"height_A": 0.56, "neighbours_A": {"Mo": [2.5, 2.52, 2.64, 2.89, 3.1], "Pb": [2.89]}, "next_atom_beyond_those_A": 3.27, "Voronoi_volume_A3": 20.7, "Bader_charge_e": 0.1}, "top_over_its_two_ends_eV": {"r²SCAN": [1.05, 1.53]}, "top_over_the_lowest_form_eV": {"r²SCAN": 2.59}}], "lowest_route_along_[001]": {"hops_in_a_repeat": 18, "repeat_A": {"[001]": 3.15, "[1-30]": 0.0}, "highest_hop": 3, "migration_barrier_eV": {"r²SCAN": 2.5, "PBEsol": 2.65, "RPBE": 2.45}}, "lowest_route_along_[1-30]": {"hops_in_a_repeat": 13, "repeat_A": {"[001]": 1.58, "[1-30]": 4.98}, "highest_hop": 5, "migration_barrier_eV": {"r²SCAN": 2.59, "PBEsol": 2.73, "RPBE": 2.57}}}, {"defect": "Pb as an interstitial, or on a site beside an interstitial Mo atom", "searched": {"PET-MAD": {"starts": 152, "forms": 57, "paths": 930}, "r²SCAN": {"forms": 13, "paths": 12, "further_tops_looked_at": 7}}, "forms": [{"form": "A", "Pb": {"height_A": 1.01, "neighbours_A": {"Mo": [2.71, 2.8, 2.84, 2.95, 2.99, 3.01, 3.04, 3.12, 3.12, 3.2, 3.28, 3.32, 3.43]}, "next_atom_beyond_those_A": 3.79, "Voronoi_volume_A3": 19.4, "from_the_nearest_Mo_site_A": 0.29, "Bader_charge_e": -0.34}, "Mo_atom_farthest_off_a_site": {"height_A": 0.02, "neighbours_A": {"Mo": [2.44, 2.48, 2.48, 2.51, 2.7, 2.71]}, "next_atom_beyond_those_A": 3.04, "Voronoi_volume_A3": 15.8, "from_the_nearest_Mo_site_A": 1.74}, "Pb_to_that_A": 3.04, "host_atoms_well_off_their_sites": 3, "over_the_lowest_form_eV": {"r²SCAN": 0.0}}, {"form": "B", "Pb": {"height_A": 1.09, "neighbours_A": {"Mo": [2.73, 2.78, 2.8, 2.81, 2.91, 2.96, 3.0, 3.11, 3.13, 3.17, 3.27]}, "next_atom_beyond_those_A": 3.45, "Voronoi_volume_A3": 18.9, "from_the_nearest_Mo_site_A": 0.29, "Bader_charge_e": -0.35}, "Mo_atom_farthest_off_a_site": {"height_A": 0.01, "neighbours_A": {"Mo": [2.43, 2.46, 2.51, 2.51, 2.76, 2.8, 2.9, 3.0]}, "next_atom_beyond_those_A": 3.33, "Voronoi_volume_A3": 15.8, "from_the_nearest_Mo_site_A": 1.67}, "Pb_to_that_A": 3.76, "host_atoms_well_off_their_sites": 3, "over_the_lowest_form_eV": {"r²SCAN": 0.09}}, {"form": "C", "Pb": {"height_A": 0.0, "neighbours_A": {"Mo": [2.7, 2.7, 2.86, 2.86, 2.99, 2.99, 3.07, 3.09, 3.14, 3.14, 3.26, 3.28, 3.46, 3.48]}, "next_atom_beyond_those_A": 4.0, "Voronoi_volume_A3": 18.8, "from_the_nearest_Mo_site_A": 0.21, "Bader_charge_e": -0.31}, "Mo_atom_farthest_off_a_site": {"height_A": 0.01, "neighbours_A": {"Mo": [2.42, 2.42, 2.49, 2.5, 2.73, 2.75, 2.95, 2.96]}, "next_atom_beyond_those_A": 3.25, "Voronoi_volume_A3": 15.4, "from_the_nearest_Mo_site_A": 1.71}, "Pb_to_that_A": 4.49, "host_atoms_well_off_their_sites": 3, "over_the_lowest_form_eV": {"r²SCAN": 0.31}}, {"form": "D", "Pb": {"height_A": 0.11, "neighbours_A": {"Mo": [2.7, 2.73, 2.8, 2.85, 2.89, 2.93, 2.94, 3.07, 3.1, 3.14, 3.33, 3.37]}, "next_atom_beyond_those_A": 3.51, "Voronoi_volume_A3": 18.4, "from_the_nearest_Mo_site_A": 0.39, "Bader_charge_e": -0.34}, "Mo_atom_farthest_off_a_site": {"height_A": 0.06, "neighbours_A": {"Mo": [2.4, 2.43, 2.49, 2.52, 2.71, 2.85, 2.87, 2.99]}, "next_atom_beyond_those_A": 3.26, "Voronoi_volume_A3": 15.5, "from_the_nearest_Mo_site_A": 1.56}, "Pb_to_that_A": 5.19, "host_atoms_well_off_their_sites": 2, "over_the_lowest_form_eV": {"r²SCAN": 0.38}}, {"form": "E", "Pb": {"height_A": 0.03, "neighbours_A": {"Mo": [2.57, 2.57, 2.64, 2.66, 2.73, 2.74, 2.76, 2.76, 3.01]}, "next_atom_beyond_those_A": 3.66, "Voronoi_volume_A3": 15.7, "from_the_nearest_Mo_site_A": 1.86, "Bader_charge_e": -0.69}, "over_the_lowest_form_eV": {"r²SCAN": 1.83}}], "lowest_form_over_the_lowest_state_of_Pb_here_eV": {"r²SCAN": 2.0, "PBEsol": 1.93, "RPBE": 1.85}, "main_hops": [{"hop": 1, "between_forms": ["D", "C"], "atoms_that_move_A": [["Mo", 2.9], ["Pb", 2.85], ["Mo", 2.71], ["Mo", 2.67], ["Mo", 2.54], ["Mo", 2.53]], "Pb_at_the_top": {"height_A": 0.0, "neighbours_A": {"Mo": [2.61, 2.62, 2.7, 2.7, 2.83, 2.83, 3.04, 3.04]}, "next_atom_beyond_those_A": 3.41, "Voronoi_volume_A3": 17.9, "Bader_charge_e": -0.33}, "top_over_its_two_ends_eV": {"r²SCAN": [0.69, 0.76]}, "top_over_the_lowest_form_eV": {"r²SCAN": 1.07}}, {"hop": 2, "between_forms": ["one that isn't listed", "E"], "atoms_that_move_A": [["Mo", 1.02], ["Pb", 0.82]], "Pb_at_the_top": {"height_A": 0.03, "neighbours_A": {"Mo": [2.57, 2.57, 2.64, 2.66, 2.73, 2.74, 2.76, 2.76, 3.01]}, "next_atom_beyond_those_A": 3.66, "Voronoi_volume_A3": 15.7, "Bader_charge_e": -0.69}, "top": "Its higher end, as no barrier was found between the two.", "top_over_the_lowest_form_eV": {"r²SCAN": 1.83}}, {"hop": 3, "between_forms": ["E", "C"], "atoms_that_move_A": [["Mo", 2.86], ["Pb", 2.42], ["Mo", 2.41], ["Mo", 1.68], ["Mo", 0.88]], "Pb_at_the_top": {"height_A": 0.02, "neighbours_A": {"Mo": [2.59, 2.59, 2.6, 2.61, 2.7, 2.71, 2.75, 2.75, 3.2]}, "next_atom_beyond_those_A": 3.72, "Voronoi_volume_A3": 15.6, "Bader_charge_e": -0.67}, "top_over_its_two_ends_eV": {"r²SCAN": [0.02, 1.53]}, "top_over_the_lowest_form_eV": {"r²SCAN": 1.85}}], "lowest_route_along_[001]": {"hops_in_a_repeat": 5, "repeat_A": {"[001]": 3.15, "[1-30]": 0.0}, "highest_hop": 1, "migration_barrier_eV": {"r²SCAN": 1.07, "PBEsol": 0.98, "RPBE": 1.0}}, "lowest_route_along_[1-30]": {"hops_in_a_repeat": 9, "repeat_A": {"[001]": 1.57, "[1-30]": 4.98}, "highest_hop": 3, "migration_barrier_eV": {"r²SCAN": 1.85, "PBEsol": 1.77, "RPBE": 1.73}}}], "result": {"in the perfect crystal": {"carried_in_r²SCAN_by": "Pb in place of Mo, with one Mo vacancy", "activation_energy_eV": {"r²SCAN": 3.96, "PBEsol": 3.8, "RPBE": 3.53}}, "along [001]": {"carried_in_r²SCAN_by": "Pb as an interstitial, or on a site beside an interstitial Mo atom", "activation_energy_eV": {"r²SCAN": 3.07, "PBEsol": 2.91, "RPBE": 2.85}}, "along [1-30]": {"carried_in_r²SCAN_by": "Pb in place of Mo, with one Mo vacancy", "activation_energy_eV": {"r²SCAN": 3.37, "PBEsol": 3.42, "RPBE": 3.14}}, "segregation_energy_eV_negative_if_bound": {"r²SCAN": -1.07, "PBEsol": -1.06, "RPBE": -1.07}, "easiest_top_over_the_lowest_state_in_the_perfect_crystal_eV": {"r²SCAN": 2.0, "PBEsol": 1.85, "RPBE": 1.77}, "easiest_direction_less_the_perfect_crystal_eV": {"r²SCAN": -0.88, "PBEsol": -0.89, "RPBE": -0.68}, "agreement": "The methods agree on the sign. In r²SCAN, PBEsol and RPBE the activation energy is lower along the boundary. They span 0.21 eV, or 24% of the largest.", "with_the_segregation_energy_counted": {"about": "That difference plus the segregation energy is the change in the activation energy of the flux of Pb, while it's dilute and in equilibrium with the perfect crystal. A strongly bound one soon fills its sites, and then gains less.", "easiest_direction_less_the_perfect_crystal_eV": {"r²SCAN": -1.96, "PBEsol": -1.95, "RPBE": -1.75}, "agreement": "The methods agree on the sign. In r²SCAN, PBEsol and RPBE that flux has a lower activation energy along the boundary. They span 0.21 eV, or 11% of the largest."}, "log10_rates": {"about": "The common logarithm of (kT/h) exp(−E/kT), per second, with that activation energy as E. The prefactor is assumed, and entropies and correlation are left out, so it may be off by a few powers of ten.", "at_100_C": {"easiest direction": {"r²SCAN": -28.6, "PBEsol": -26.4, "RPBE": -25.6, "spread": 3.0}, "perfect crystal": {"r²SCAN": -40.6, "PBEsol": -38.4, "RPBE": -34.8, "spread": 5.8}}, "at_400_C": {"easiest direction": {"r²SCAN": -9.8, "PBEsol": -8.6, "RPBE": -8.2, "spread": 1.6}, "perfect crystal": {"r²SCAN": -16.5, "PBEsol": -15.3, "RPBE": -13.3, "spread": 3.2}}}}, "structures": {"of": "Pb as an interstitial, or on a site beside an interstitial Mo atom, at the boundary, relaxed in r²SCAN", "cell_A": [[7.8769, 4.9818, 0.0], [-7.8769, 4.9818, 0.0], [0.0, 0.0, 26.3914]], "boundary_at_z_A": 13.2, "symbols": "Mo Mo Mo Mo Mo Mo Mo Mo Mo Mo Mo Mo Mo Mo Mo Mo Mo Mo Mo Mo Mo Mo Mo Mo Mo Mo Mo Mo Mo Mo Mo Mo Mo Mo Mo Mo Mo Mo Mo Mo Mo Mo Mo Mo Mo Mo Mo Mo Mo Mo Mo Mo Mo Mo Mo Mo Mo Mo Mo Mo Mo Mo Mo Mo Mo Mo Mo Mo Mo Mo Mo Mo Mo Mo Mo Mo Mo Mo Mo Mo Mo Mo Mo Mo Mo Mo Mo Mo Mo Mo Mo Mo Mo Mo Mo Mo Mo Mo Mo Mo Mo Mo Mo Mo Mo Mo Mo Mo Mo Mo Mo Mo Mo Mo Mo Mo Mo Mo Mo Mo Mo Mo Mo Mo Mo Mo Mo Mo Mo Mo Pb", "lowest_form_A": [[-3.15, 9.43, 0.0], [-3.57, 6.48, 1.19], [-2.73, 6.48, 25.2], [0.0, 9.43, 0.0], [-0.42, 6.48, 1.19], [0.42, 6.48, 25.2], [1.58, 4.44, 0.0], [1.15, 1.5, 1.19], [2.0, 1.5, 25.2], [3.15, 9.43, 0.0], [2.73, 6.48, 1.19], [3.57, 6.48, 25.2], [6.3, 9.43, 0.0], [5.88, 6.48, 1.19], [6.72, 6.48, 25.2], [-1.91, 8.48, 2.09], [-1.95, 5.47, 3.08], [-3.53, 7.49, 4.08], [-1.97, 9.47, 5.05], [-1.99, 6.48, 6.04], [-3.58, 8.49, 7.04], [-3.59, 5.51, 8.03], [-2.04, 7.49, 8.99], [-0.44, 9.5, 10.01], [-3.6, 6.51, 11.01], [-1.97, 8.52, 11.9], [0.78, 5.7, 12.9], [-0.96, 8.38, 14.37], [-2.7, 6.38, 15.45], [-2.61, 9.45, 16.45], [-1.12, 7.46, 17.4], [-2.71, 5.48, 18.38], [-2.72, 8.46, 19.37], [-1.17, 6.47, 20.36], [-1.18, 9.46, 21.34], [-2.77, 7.47, 22.32], [-4.35, 5.47, 23.31], [-1.24, 8.47, 24.31], [1.24, 8.48, 2.08], [1.2, 5.47, 3.08], [-0.38, 7.48, 4.07], [1.18, 9.47, 5.05], [1.16, 6.48, 6.03], [-0.43, 8.49, 7.03], [-0.45, 5.49, 8.0], [1.11, 7.5, 8.96], [2.71, 9.5, 10.0], [-0.52, 6.53, 10.88], [1.18, 8.49, 11.94], [3.14, 6.28, 13.18], [2.06, 8.44, 14.4], [0.48, 6.42, 15.38], [0.47, 9.45, 16.36], [2.02, 7.49, 17.41], [0.44, 5.47, 18.36], [0.43, 8.46, 19.35], [1.99, 6.47, 20.36], [1.97, 9.46, 21.34], [0.39, 7.48, 22.31], [-1.2, 5.46, 23.32], [1.92, 8.47, 24.3], [2.81, 3.5, 2.08], [2.78, 0.49, 3.08], [1.19, 2.5, 4.08], [2.76, 4.49, 5.04], [2.74, 1.5, 6.04], [1.15, 3.5, 7.03], [1.14, 0.52, 8.02], [2.7, 2.5, 8.99], [4.24, 4.5, 10.02], [1.16, 1.51, 11.0], [2.5, 3.54, 11.84], [6.05, 0.65, 13.12], [3.15, 0.54, 13.19], [2.01, 1.49, 15.41], [2.02, 4.48, 16.43], [3.6, 2.5, 17.37], [2.01, 0.5, 18.37], [2.01, 3.48, 19.36], [3.56, 1.49, 20.34], [3.55, 4.47, 21.36], [1.96, 2.49, 22.31], [0.38, 0.48, 23.32], [3.49, 3.49, 24.31], [4.39, 8.48, 2.09], [4.35, 5.47, 3.08], [2.77, 7.48, 4.08], [4.33, 9.47, 5.05], [4.32, 6.48, 6.02], [2.73, 8.49, 7.03], [2.71, 5.48, 7.97], [4.28, 7.5, 8.97], [5.83, 9.48, 10.03], [2.61, 6.49, 10.76], [4.23, 8.45, 11.98], [5.56, 5.8, 13.45], [5.16, 8.48, 14.43], [3.7, 6.45, 15.62], [3.58, 9.46, 16.39], [5.18, 7.48, 17.43], [3.59, 5.46, 18.42], [3.58, 8.47, 19.36], [5.14, 6.47, 20.36], [5.12, 9.46, 21.35], [3.53, 7.47, 22.32], [1.95, 5.46, 23.32], [5.07, 8.47, 24.31], [7.54, 8.48, 2.08], [7.5, 5.47, 3.08], [5.92, 7.48, 4.08], [7.48, 9.47, 5.04], [7.47, 6.49, 6.04], [5.87, 8.48, 7.04], [5.86, 5.49, 8.02], [7.43, 7.48, 9.0], [8.93, 9.46, 9.97], [5.83, 6.44, 10.97], [7.23, 8.38, 12.03], [8.11, 5.6, 13.23], [8.27, 8.48, 14.48], [6.83, 6.52, 15.52], [6.75, 9.48, 16.39], [8.34, 7.46, 17.41], [6.75, 5.47, 18.4], [6.74, 8.48, 19.36], [8.29, 6.47, 20.37], [8.27, 9.46, 21.33], [6.69, 7.48, 22.32], [5.1, 5.46, 23.32], [8.22, 8.48, 24.3], [3.81, 3.5, 14.21]], "top_of_the_easiest_route_A": [[-3.15, 9.43, 0.0], [-3.57, 6.48, 1.19], [-2.73, 6.48, 25.2], [0.0, 9.43, 0.0], [-0.42, 6.48, 1.19], [0.42, 6.48, 25.2], [1.58, 4.44, 0.0], [1.15, 1.5, 1.19], [2.0, 1.5, 25.2], [3.15, 9.43, 0.0], [2.73, 6.48, 1.19], [3.57, 6.48, 25.2], [6.3, 9.43, 0.0], [5.88, 6.48, 1.19], [6.72, 6.48, 25.2], [-1.93, 8.48, 2.09], [-1.97, 5.47, 3.08], [-3.57, 7.48, 4.08], [-2.02, 9.46, 5.04], [-2.04, 6.47, 6.04], [-3.65, 8.46, 7.04], [-3.66, 5.48, 8.03], [-2.12, 7.47, 9.0], [-0.6, 9.46, 10.01], [-3.64, 6.44, 10.96], [-2.31, 8.35, 12.02], [-1.57, 5.55, 13.2], [-0.84, 8.35, 14.37], [-2.6, 6.51, 15.42], [-2.55, 9.46, 16.38], [-1.03, 7.47, 17.39], [-2.63, 5.48, 18.37], [-2.65, 8.48, 19.35], [-1.11, 6.47, 20.35], [-1.13, 9.46, 21.35], [-2.73, 7.48, 22.31], [-4.33, 5.46, 23.31], [-1.22, 8.47, 24.31], [1.22, 8.48, 2.09], [1.18, 5.46, 3.08], [-0.42, 7.48, 4.08], [1.14, 9.46, 5.06], [1.11, 6.47, 6.04], [-0.5, 8.48, 7.04], [-0.51, 5.48, 8.03], [1.02, 7.49, 8.99], [2.6, 9.48, 10.04], [-0.55, 6.5, 10.97], [1.09, 10.6, 13.54], [1.13, 5.69, 13.06], [2.27, 8.35, 14.32], [0.5, 6.44, 15.43], [0.6, 9.43, 16.39], [2.12, 7.47, 17.37], [0.52, 5.48, 18.36], [0.5, 8.47, 19.35], [2.04, 6.48, 20.35], [2.02, 9.46, 21.34], [0.42, 7.48, 22.31], [-1.18, 5.47, 23.31], [1.93, 8.47, 24.3], [2.8, 3.49, 2.09], [2.75, 0.48, 3.08], [1.16, 2.5, 4.08], [2.71, 4.48, 5.05], [2.68, 1.5, 6.04], [1.08, 3.49, 7.05], [1.06, 0.5, 8.03], [2.6, 2.49, 9.02], [4.12, 4.45, 10.0], [0.98, 1.44, 11.01], [2.46, 3.36, 12.07], [3.61, 0.72, 13.34], [3.85, 3.53, 14.45], [2.21, 1.56, 15.53], [2.12, 4.5, 16.36], [3.7, 2.5, 17.41], [2.1, 0.49, 18.39], [2.08, 3.5, 19.36], [3.62, 1.49, 20.35], [3.59, 4.48, 21.33], [2.0, 2.5, 22.31], [0.4, 0.48, 23.31], [3.51, 3.49, 24.3], [4.37, 8.48, 2.09], [4.33, 5.47, 3.08], [2.73, 7.48, 4.08], [4.29, 9.46, 5.05], [4.26, 6.47, 6.04], [2.65, 8.48, 7.04], [2.62, 5.47, 8.01], [4.17, 7.49, 8.95], [5.79, 9.47, 10.02], [2.52, 6.55, 10.87], [4.19, 8.52, 11.96], [3.64, 5.6, 12.85], [5.31, 8.44, 14.4], [3.75, 6.42, 15.38], [3.71, 9.45, 16.34], [5.26, 7.47, 17.4], [3.67, 5.48, 18.36], [3.65, 8.47, 19.34], [5.19, 6.48, 20.35], [5.17, 9.46, 21.34], [3.57, 7.48, 22.31], [1.97, 5.47, 23.31], [5.08, 8.48, 24.3], [7.52, 8.48, 2.09], [7.48, 5.47, 3.08], [5.88, 7.48, 4.08], [7.44, 9.46, 5.06], [7.41, 6.48, 6.04], [5.81, 8.48, 7.04], [5.78, 5.47, 7.98], [7.34, 7.47, 8.99], [8.9, 9.45, 10.05], [5.61, 6.49, 10.76], [7.3, 8.44, 11.99], [8.76, 3.53, 11.94], [8.42, 8.52, 14.43], [6.99, 6.49, 15.63], [6.81, 9.47, 16.38], [8.43, 7.49, 17.44], [6.83, 5.47, 18.41], [6.79, 8.48, 19.36], [8.35, 6.47, 20.36], [8.32, 9.46, 21.34], [6.72, 7.48, 22.31], [5.12, 5.47, 23.31], [8.23, 8.48, 24.3], [-9.45, 5.83, 13.19]]}, "notes_on_the_results": {"doubts": ["For Pb as an interstitial, or on a site beside an interstitial Mo atom, at the boundary: at its highest point along [001] the two sides have sheared by 0.5 Å, which one defect couldn't do to a wide boundary, so that barrier may depend on the cell's width.", "For Pb as an interstitial, or on a site beside an interstitial Mo atom, at the boundary: its highest hop along [001] moves 6 atoms at once, by 16.2 Å in all, in a cell only 9.3 Å wide, so its barrier may depend on that width.", "For Pb as an interstitial, or on a site beside an interstitial Mo atom, at the boundary: its highest hop along [1-30] moves 5 atoms at once, by 10.2 Å in all, in a cell only 9.3 Å wide, so its barrier may depend on that width."]}, "run_times": ["search for forms and paths on the learned potential PET-MAD, 28 runs (127 to 131 atoms): 1 to 4,448 s each on 8 vCPUs (AMD EPYC 9755).", "search for forms and paths on the learned potential PET-MAD, 2 runs (129 to 131 atoms): 2,025 to 7,538 s each on 16 vCPUs (AMD EPYC 9755).", "force constants on the learned potential PET-MAD, from which DFT's optimiser starts, 16 runs (129 to 131 atoms): 37 to 218 s each on 8 vCPUs (AMD EPYC 9755).", "r²SCAN relaxations of forms, paths and saddles in the DFT code, 24 runs (129 to 131 atoms): 12 to 180 s each on one H100.", "r²SCAN single point, with a search for lower electronic states, in the DFT code, 25 runs (127 to 131 atoms): 32 to 59 s each on one H100.", "PBEsol stresses of the perfect crystal, for its lattice, in the DFT code (1 atoms): 5 s on 16 vCPUs (AMD EPYC).", "PBEsol single point, with a search for lower electronic states, in the DFT code, 12 runs (127 to 131 atoms): 19 to 30 s each on one H100.", "RPBE stresses of the perfect crystal, for its lattice, in the DFT code (1 atoms): 4 s on 16 vCPUs (AMD EPYC).", "RPBE single point, with a search for lower electronic states, in the DFT code, 12 runs (127 to 131 atoms): 16 to 36 s each on one H100.", "r²SCAN single point, with a search for lower electronic states, in the DFT code, 2 runs (128 to 130 atoms): 265 to 606 s each on 16 vCPUs (AMD EPYC).", "PBEsol single point, with a search for lower electronic states, in the DFT code, 2 runs (128 to 130 atoms): 143 to 260 s each on 16 vCPUs (AMD EPYC).", "RPBE single point, with a search for lower electronic states, in the DFT code, 2 runs (128 to 130 atoms): 108 to 254 s each on 16 vCPUs (AMD EPYC).", "r²SCAN relaxations of forms, paths and saddles in the DFT code, 5 runs (127 to 128 atoms): 329 to 1,185 s each on 8 vCPUs (AMD EPYC 9755)."]}